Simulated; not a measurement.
{"material": "amorphous SiO₂/largely crystalline HfO₂ with an oxide layer of 75% Pb and 25% Cs", "family": "dipole layers between amorphous silica and largely crystalline hafnia", "design": {"dopant": "Cs", "codopant": "Pb", "share": 75}, "added_cations_1e14_per_cm2": {"Cs": 1.81, "Pb": 5.44}, "method": "Learned potentials made this structure. NEP89 quenched the two films, and PET-MAD relaxed them, and then, with every mass set to 25 u, melted the middle of the stack at 5000 K, held it at 3200 K for 4.5 ps, cooled it to 1400 K in 9 ps and then to 100 K, and relaxed it. r²SCAN at 500 eV (PAW, Γ point, dipole correction) then relaxed it for up to 12 steps, towards 0.12 eV/Å. Atoms tagged 0 stayed where the potentials put them, and those tagged 2 moved as one body. The undoped stacks' and crystalline oxides' values were calculated beforehand in the DFT code, with the same PAW files. A threshold shift is the vacuum step of a blank, which is the same stack with a layer of HfO₂, less this stack's.", "check_against_measurements": "This method missed its check: for six elements, differences between mean shifts were 0.32 V off, where 0.25 was allowed and predicting no change gives 0.44. That supports a large change's direction, and not its size. The other quantities are unchecked. No measured shift was compared for Cs. No measured shift was compared for Pb.", "limits": "There is no silicon channel, gate metal or fixed charge, and the layer was put at the interface by hand. The potentials have no explicit long-range electrostatics. PET-MAD's energies favour large dipoles more than r²SCAN's do, so it probably exaggerates differences between layers. The slab's free faces can set its gap. The melt's height is fixed by an assumed volume for each oxide, which the added thickness mostly repeats.", "note": "This is one small glass. Its step scatters from glass to glass by 0.6 to 1.2 V, depending on the layer, so only the mean of many is a prediction. A state's shares are as the DFT code divides it among the atoms, and another division would give other shares.", "zero_of_the_shifts": "The blank only adds HfO₂ to HfO₂, which should shift nothing, yet its vacuum step lies 0.26 ± 0.05 V from that of the stack with no layer, for an unknown cause. So the zero of these shifts is unsure by about that much, and those from the blank were mostly more negative than the measured ones.", "threshold_shift_of_all_cells_V": {"mean": -1.32, "standard_error": 0.08, "cells": 127, "mean_from_the_stack_with_no_layer": -1.052}, "r2SCAN": {"vacuum_step_hafnia_less_silica_eV": -1.829, "slab_gap_eV": 1.474, "highest_filled_state_shares": {"O": 0.91, "Si": 0.05, "Hf": 0.0, "Pb": 0.0, "Cs": 0.04}, "lowest_empty_state_shares": {"O": 0.35, "Si": 0.02, "Hf": 0.01, "Pb": 0.57, "Cs": 0.05}, "threshold_shift_V": 0.46, "largest_force_left_eV_per_angstrom": 0.116, "dopants": {"Cs": {"effective_coordination_number": 6.53, "oxygen_bond_angstrom": 3.072, "share_of_its_oxygens_on_Si": 0.88, "share_of_its_oxygens_on_Hf": 0.25}, "Pb": {"effective_coordination_number": 3.13, "oxygen_bond_angstrom": 2.304, "share_of_its_oxygens_on_Si": 0.38, "share_of_its_oxygens_on_Hf": 0.62}}, "Si_O_Si_bridges": 44, "oxygens_on_one_Si": 8, "O_O_bonds": 0}, "structure_from_the_learned_potentials": {"cell_angstrom": [10.5, 10.5, 30.0], "elements": "O O Si O O O O Si Si O O Si O O O Si O O Si Si Si O O Si O O O Si O O Si Si O O O O O Si Si O O O Si Si O O Si O O Si O O O O O O O O O Si O Si Si O O O O Si Si O O Si Hf O O O Hf Hf O O O Hf O Hf O Hf Hf O O Hf Hf O O O O Hf O O O O Hf Hf O Hf Hf O O O O O O O O O Hf Hf Hf Hf O O O O O Hf O O Hf O O O O Hf O O O Hf Hf O O O Hf O O O O O Pb Pb O Pb O O O Cs O Pb Pb Cs Pb", "tags": "100010111010110001101101111100110011101101010001000101011110010100001000112212121111212222222122211212122112112211121222122111111112122211221221111111111111111", "positions_angstrom": [[9.411, 2.696, 10.491], [0.514, 7.755, 8.105], [7.578, 5.099, 6.143], [5.448, 2.96, 7.497], [8.366, 2.048, 12.799], [6.96, 9.418, 5.926], [1.572, 8.143, 11.393], [8.31, 3.162, 11.62], [2.653, 0.511, 9.558], [1.35, 4.02, 5.559], [9.722, 0.293, 11.419], [0.034, 3.964, 6.543], [1.26, 1.288, 9.99], [3.189, 0.478, 14.77], [3.249, 5.728, 5.789], [6.077, 6.374, 8.397], [7.47, 6.648, 5.569], [9.959, 6.609, 9.991], [10.098, 1.254, 10.146], [3.808, 7.034, 6.553], [5.432, 6.646, 11.393], [8.803, 4.573, 12.176], [5.039, 7.69, 5.724], [6.87, 6.947, 14.047], [4.208, 7.708, 11.122], [6.777, 3.314, 11.116], [4.524, 3.79, 9.824], [4.104, 9.645, 14.521], [6.71, 7.757, 7.83], [0.316, 5.029, 7.735], [5.18, 3.671, 11.307], [3.064, 8.738, 11.647], [4.504, 6.445, 7.927], [2.979, 3.756, 7.63], [10.388, 4.63, 14.443], [3.18, 10.277, 10.988], [0.206, 6.299, 12.509], [4.164, 3.02, 8.454], [9.562, 5.401, 13.33], [5.626, 6.232, 14.772], [4.05, 3.232, 5.306], [1.72, 6.014, 9.928], [5.555, 2.891, 5.891], [9.292, 0.706, 12.984], [9.461, 0.794, 8.737], [3.743, 1.508, 8.862], [9.966, 0.881, 7.207], [4.446, 2.622, 12.254], [0.534, 10.145, 6.895], [2.902, 4.169, 6.039], [2.411, 9.718, 8.634], [6.2, 6.39, 10.003], [6.595, 4.036, 5.379], [6.424, 7.312, 12.502], [0.008, 2.388, 6.931], [5.591, 10.12, 14.018], [7.104, 8.266, 15.01], [3.329, 8.912, 13.234], [0.091, 0.913, 13.879], [0.559, 6.25, 8.745], [9.084, 4.483, 5.977], [7.079, 9.887, 14.695], [1.488, 8.949, 7.549], [4.959, 5.193, 11.937], [8.576, 0.774, 6.397], [6.12, 1.372, 5.716], [6.996, 5.216, 7.678], [7.029, 0.372, 6.652], [0.708, 6.777, 11.047], [2.605, 8.134, 6.663], [6.599, 0.377, 8.276], [6.583, 7.89, 6.205], [1.745, 2.218, 19.208], [5.337, 1.956, 20.686], [6.488, 5.531, 24.686], [1.568, 0.283, 22.88], [4.48, 3.741, 20.553], [2.68, 9.03, 23.162], [8.195, 10.434, 18.898], [9.345, 3.781, 22.681], [5.612, 5.622, 20.653], [1.987, 5.558, 18.857], [6.638, 5.7, 17.115], [9.433, 3.648, 20.483], [4.045, 2.033, 24.65], [1.668, 8.895, 19.339], [0.093, 0.279, 24.267], [4.098, 0.283, 22.686], [9.294, 2.032, 24.641], [2.682, 2.032, 23.171], [7.929, 5.53, 23.158], [9.292, 5.535, 24.637], [6.489, 9.026, 24.686], [2.849, 2.103, 20.995], [1.236, 2.031, 24.694], [5.344, 0.277, 24.271], [4.096, 3.78, 22.687], [0.062, 9.262, 20.498], [2.91, 8.98, 21.05], [6.815, 3.778, 22.879], [4.307, 7.237, 20.571], [5.343, 7.278, 24.264], [5.421, 9.007, 20.864], [5.343, 3.779, 24.272], [7.931, 2.03, 23.164], [8.495, 5.54, 20.963], [3.008, 7.388, 18.983], [1.566, 3.781, 22.88], [5.62, 7.464, 18.689], [2.575, 0.279, 19.108], [9.343, 7.279, 22.675], [6.816, 0.279, 22.876], [0.733, 5.522, 17.265], [3.675, 5.736, 17.076], [6.755, 9.011, 19.387], [0.091, 3.78, 24.269], [5.133, 6.978, 16.665], [2.679, 5.532, 23.164], [1.235, 5.533, 24.688], [9.347, 0.284, 22.679], [5.486, 10.477, 18.793], [4.093, 7.278, 22.68], [6.488, 2.027, 24.69], [4.258, 0.313, 20.502], [8.241, 7.37, 18.97], [8.48, 4.082, 18.825], [9.218, 0.315, 20.571], [3.162, 3.728, 18.857], [3.011, 5.536, 20.905], [7.334, 0.205, 16.016], [8.228, 2.062, 21.068], [0.09, 7.28, 24.261], [8.081, 8.996, 21.049], [1.562, 7.281, 22.869], [4.046, 9.028, 24.636], [7.929, 9.029, 23.156], [6.998, 5.468, 19.054], [10.449, 1.719, 19.908], [6.813, 7.28, 22.869], [1.237, 9.027, 24.686], [9.451, 7.397, 20.597], [9.295, 9.031, 24.632], [4.044, 5.533, 24.642], [0.607, 6.892, 19.677], [0.755, 8.874, 17.56], [4.195, 8.596, 15.743], [4.582, 3.726, 17.003], [10.033, 3.738, 16.543], [8.231, 10.096, 13.543], [2.53, 1.697, 12.908], [5.713, 3.886, 18.868], [1.281, 2.274, 17.221], [0.771, 4.088, 19.756], [6.504, 10.211, 10.776], [8.365, 6.296, 14.002], [1.075, 0.296, 16.008], [9.806, 7.327, 16.956], [2.677, 5.788, 14.154], [6.961, 1.468, 17.831]]}, "structure_after_r2SCAN": {"cell_angstrom": [10.5, 10.5, 30.0], "elements": "O O Si O O O O Si Si O O Si O O O Si O O Si Si Si O O Si O O O Si O O Si Si O O O O O Si Si O O O Si Si O O Si O O Si O O O O O O O O O Si O Si Si O O O O Si Si O O Si Hf O O O Hf Hf O O O Hf O Hf O Hf Hf O O Hf Hf O O O O Hf O O O O Hf Hf O Hf Hf O O O O O O O O O Hf Hf Hf Hf O O O O O Hf O O Hf O O O O Hf O O O Hf Hf O O O Hf O O O O O Pb Pb O Pb O O O Cs O Pb Pb Cs Pb", "tags": "100010111010110001101101111100110011101101010001000101011110010100001000112212121111212222222122211212122112112211121222122111111112122211221221111111111111111", "positions_angstrom": [[9.482, 2.731, 10.441], [0.514, 7.755, 8.105], [7.578, 5.099, 6.143], [5.448, 2.96, 7.497], [8.431, 2.064, 12.736], [6.96, 9.418, 5.926], [1.668, 8.17, 11.338], [8.381, 3.191, 11.567], [2.681, 0.508, 9.54], [1.35, 4.02, 5.559], [9.838, 0.327, 11.383], [0.034, 3.964, 6.543], [1.304, 1.321, 9.931], [3.41, 0.61, 14.602], [3.249, 5.728, 5.789], [6.077, 6.374, 8.397], [7.47, 6.648, 5.569], [9.997, 6.655, 10.006], [10.157, 1.29, 10.107], [3.808, 7.034, 6.553], [5.494, 6.63, 11.387], [8.91, 4.598, 12.109], [5.039, 7.69, 5.724], [7.009, 6.892, 13.978], [4.294, 7.715, 11.126], [6.862, 3.4, 11.054], [4.535, 3.779, 9.828], [4.268, 9.744, 14.378], [6.71, 7.757, 7.83], [0.316, 5.029, 7.735], [5.264, 3.679, 11.278], [3.155, 8.768, 11.615], [4.504, 6.445, 7.927], [2.979, 3.756, 7.63], [10.566, 4.58, 14.298], [3.235, 10.299, 10.96], [0.307, 6.353, 12.486], [4.164, 3.02, 8.454], [9.691, 5.393, 13.263], [5.747, 6.191, 14.685], [4.05, 3.232, 5.306], [1.744, 6.013, 9.896], [5.555, 2.891, 5.891], [9.391, 0.745, 12.935], [9.461, 0.794, 8.737], [3.743, 1.508, 8.862], [9.966, 0.881, 7.207], [4.62, 2.622, 12.28], [0.534, 10.145, 6.895], [2.902, 4.169, 6.039], [2.411, 9.718, 8.634], [6.243, 6.374, 9.988], [6.595, 4.036, 5.379], [6.567, 7.244, 12.439], [0.008, 2.388, 6.931], [5.753, 10.125, 13.816], [7.175, 8.246, 14.911], [3.401, 8.951, 13.201], [0.17, 0.987, 13.839], [0.559, 6.25, 8.745], [9.084, 4.483, 5.977], [7.2, 9.864, 14.552], [1.488, 8.949, 7.549], [4.995, 5.19, 11.918], [8.576, 0.774, 6.397], [6.12, 1.372, 5.716], [6.996, 5.216, 7.678], [7.029, 0.372, 6.652], [0.783, 6.817, 11.021], [2.605, 8.134, 6.663], [6.599, 0.377, 8.276], [6.583, 7.89, 6.205], [2.154, 2.449, 18.954], [5.734, 2.204, 20.419], [6.91, 5.788, 24.414], [1.991, 0.54, 22.608], [4.893, 3.992, 20.282], [3.102, 9.287, 22.89], [8.591, 10.706, 18.621], [9.767, 4.038, 22.41], [6.019, 5.864, 20.41], [2.391, 5.787, 18.603], [7.033, 5.993, 16.894], [9.847, 3.896, 20.229], [4.467, 2.29, 24.378], [2.073, 9.125, 19.062], [0.515, 0.536, 23.995], [4.521, 0.54, 22.414], [9.716, 2.289, 24.37], [3.104, 2.29, 22.899], [8.352, 5.787, 22.886], [9.714, 5.792, 24.366], [6.911, 9.283, 24.415], [3.245, 2.322, 20.741], [1.658, 2.288, 24.422], [5.766, 0.534, 23.999], [4.518, 4.037, 22.415], [0.462, 9.523, 20.208], [3.322, 9.222, 20.776], [7.237, 4.035, 22.607], [4.715, 7.494, 20.306], [5.765, 7.535, 23.992], [5.841, 9.268, 20.605], [5.765, 4.036, 24.0], [8.353, 2.287, 22.892], [8.905, 5.802, 20.698], [3.431, 7.64, 18.694], [1.988, 4.038, 22.609], [6.018, 7.699, 18.489], [2.969, 0.509, 18.83], [9.765, 7.536, 22.403], [7.238, 0.536, 22.605], [1.067, 5.761, 17.041], [4.005, 5.898, 16.931], [7.161, 9.268, 19.118], [0.513, 4.037, 23.998], [5.429, 7.192, 16.516], [3.102, 5.789, 22.892], [1.657, 5.79, 24.416], [9.769, 0.541, 22.407], [5.872, 10.732, 18.535], [4.516, 7.535, 22.408], [6.91, 2.284, 24.418], [4.655, 0.56, 20.234], [8.675, 7.629, 18.688], [8.886, 4.34, 18.584], [9.621, 0.575, 20.292], [3.572, 3.941, 18.626], [3.423, 5.79, 20.631], [7.438, 0.127, 15.908], [8.642, 2.316, 20.803], [0.513, 7.537, 23.99], [8.484, 9.257, 20.771], [1.984, 7.538, 22.598], [4.468, 9.285, 24.365], [8.352, 9.286, 22.884], [7.4, 5.71, 18.812], [10.822, 1.973, 19.574], [7.236, 7.537, 22.597], [1.659, 9.284, 24.415], [9.874, 7.661, 20.327], [9.717, 9.288, 24.36], [4.466, 5.79, 24.37], [1.048, 7.139, 19.466], [1.119, 9.038, 17.309], [4.392, 8.748, 15.637], [4.976, 3.92, 16.718], [10.357, 3.891, 16.46], [8.386, 10.064, 13.45], [2.682, 1.76, 12.748], [6.121, 4.133, 18.597], [1.732, 2.566, 16.969], [1.181, 4.319, 19.511], [7.132, 9.608, 10.386], [8.509, 6.269, 13.983], [1.334, 0.525, 15.873], [10.124, 7.53, 16.681], [2.783, 5.843, 14.169], [7.309, 1.661, 17.503]]}, "run_times": ["melt and quench of 2 cells with the learned potential PET-MAD, 64 runs (159 atoms): 3,173 to 6,071 s each on 4 vCPUs (AMD EPYC).", "r²SCAN relaxation, 127 runs (159 atoms): 117 to 1,198 s each on 16 vCPUs (AMD EPYC, Intel Xeon).", "HSE06 single point, 4 runs (159 atoms): 474 to 796 s each on 16 vCPUs (AMD EPYC, Intel Xeon)."]}